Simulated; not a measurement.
{"formula": "Li2CrV3O8", "space_group": "C2/c", "property": "band gap", "method": {"name": "HSE06, without phonons or spin–orbit coupling", "program": "dft", "known_error": "In our tests on 44 magnetic insulators of 3d metals, HSE06 missed the measured gap, mostly an edge of absorption, by 0.7 eV on average, and was usually too wide."}, "notes": ["The least direct gap is taken within one spin.", "HSE06 can hold up moments and open a false gap in a compound that is really a metal, as many with one d electron or a mixed valence are.", "Coordinates of k are in the reciprocal axes of the conventional cell.", "The remaining notes are on the crystal's structure and ground state.", "r²SCAN+U can choose the wrong magnetic order, or give one to a crystal that really has none."], "values": {"band_gap_eV": 1.55, "gap_type": "indirect", "valence_top_at": "zone-boundary point k = (1, 0, 0)", "conduction_bottom_at": "zone-boundary point k = (0.5, 0.5, 0)", "least_direct_gap_eV": 1.59, "least_direct_gap_at": "zone-boundary point k = (0.5, 0.5, 0)", "sizes_of_the_largest_moments_within_atomic_spheres_μB": {"Cr": 2.42, "V": 1.42}}, "structure": {"cell": {"a": 10.05, "b": 5.956, "c": 9.904, "beta": 107.59}, "sites": [["Li", "8f", 0.1857, 0.2499, 0.3109], ["Cr", "4c", 0.25, 0.25, 0], ["V", "4a", 0, 0, 0], ["V", "4b", 0, 0.5, 0], ["V", "4e", 0, 0.7589, 0.25], ["O", "8f", 0.1071, 0.2579, 0.6225], ["O", "8f", 0.1119, 0.2511, 0.1065], ["O", "8f", 0.1174, 0.4767, 0.8841], ["O", "8f", 0.1208, 0.0267, 0.8772]], "relaxed_in": "r²SCAN+U (U = 1 eV on Cr and 1 eV on V)", "starting_structure": "a calculated one from the Materials Project"}, "ground_state": {"method": "r²SCAN+U", "program": "dft", "energy_above_hull_meV_per_atom": 22, "band_gap_eV": 0.51, "magnetic_order": "ferrimagnetic"}, "notes_on_the_results": {"notes": ["Both edges belong to the majority spin."]}, "run_times": {"this_property": ["HSE06 single point with band energies (28 atoms, 30 k-points, bands at 6 k-points, spin-polarised): 3.5 min on 16 vCPUs (Intel Xeon)."]}}